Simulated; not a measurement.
{"series": "Reductive elimination of H–Ph from MH2Ph, in the gas", "what_changes": "the central atom, M", "about": "These values are gathered from the members' own records, and the series may have further members that aren't given here. A pair of members is compared in the methods that have both. The methods disagree on it if two put it in opposite orders, each by more than any stated margin, and it's otherwise too close to tell if one is within that margin. Signs are counted likewise. A percentage is null where the mean size is within the margin. Agreement between methods doesn't show that they're right.", "quantities": [{"quantity": "the reaction's enthalpy at 298 K, in kJ/mol", "methods_and_checks": ["Single points, in Gaussian bases, on PBE0-D3(BJ) structures, with shared vibrational and spin–orbit terms. CCSD(T) is in a triple-zeta basis, with MP2's correction to quadruple zeta. A member may never have been made. The check that follows covers only the members that are marked as within it. On 16 measured enthalpies of reductive elimination (of H2, CH4, SiH4 or a halogen, mostly from groups 13 and 14), ωB97M-V is off by a mean of 11 kJ/mol (3.7%), and passes the marks that were set beforehand."], "members": [{"member": "BH2Ph", "note": "The DFT code warned of BH in r²SCAN-D4 (unstable start), so that method's value is less sure.", "ωB97M-V": 378.7, "PBE0-D3(BJ)": 401.7, "r²SCAN-D4": 401.5, "ωB97M(2)": 385.0, "CCSD(T)": 360.9}, {"member": "AlH2Ph", "ωB97M-V": 117.8, "PBE0-D3(BJ)": 126.7, "r²SCAN-D4": 141.9, "ωB97M(2)": 121.5, "CCSD(T)": 119.7}, {"member": "GaH2Ph", "ωB97M-V": 54.7, "PBE0-D3(BJ)": 63.8, "r²SCAN-D4": 74.7, "ωB97M(2)": 64.6, "CCSD(T)": 58.2}, {"member": "InH2Ph", "ωB97M-V": -10.3, "PBE0-D3(BJ)": -12.1, "r²SCAN-D4": -7.1, "ωB97M(2)": -10.6, "CCSD(T)": -20.6}, {"member": "PH2Ph", "note": "In ωB97M-V, the saddle is a mixture of spins (⟨S²⟩ is 0.78, against 0.00 for a pure singlet), and its energy isn't corrected for that. Its own record has more doubts.", "ωB97M-V": 202.1, "PBE0-D3(BJ)": 195.6, "r²SCAN-D4": 188.6, "ωB97M(2)": 198.3, "CCSD(T)": 188.9}, {"member": "AsH2Ph", "note": "The DFT code warned of the saddle in ωB97M-V (changed spin), so that method's value is less sure. Its own record has more doubts.", "ωB97M-V": 120.0, "PBE0-D3(BJ)": 127.1, "r²SCAN-D4": 123.4, "ωB97M(2)": 130.6, "CCSD(T)": 123.1}, {"member": "SbH2Ph", "ωB97M-V": 62.2, "PBE0-D3(BJ)": 67.3, "r²SCAN-D4": 60.8, "ωB97M(2)": 70.5, "CCSD(T)": 65.1}, {"member": "BiH2Ph", "note": "BiH has a degenerate ground state, whose spin–orbit lowering (about 30 kJ/mol to first order) is treated only roughly, and may be missed in part or wholly. Every method shares that error.", "ωB97M-V": -28.2, "PBE0-D3(BJ)": -21.0, "r²SCAN-D4": -28.0, "ωB97M(2)": -21.4, "CCSD(T)": -22.4}], "agreement": {"margin": 4.0, "all methods": {"on_each_member's_sign": {"agree": 8, "disagree": 0}, "on_each_pair's_order": {"agree": 25, "disagree": 2, "too_close_to_tell": 1}}, "PBE0-D3(BJ) against ωB97M-V": {"on_each_member's_sign": {"agree": 8, "disagree": 0}, "on_each_pair's_order": {"agree": 26, "disagree": 0, "too_close_to_tell": 2}, "mean_difference": 6.51, "mean_absolute_difference_as_percent_of_the_mean_size": 7.1, "mean_absolute_difference_in_changes_between_members_as_percent_of_their_mean_size": 6.5}, "r²SCAN-D4 against ωB97M-V": {"on_each_member's_sign": {"agree": 8, "disagree": 0}, "on_each_pair's_order": {"agree": 26, "disagree": 1, "too_close_to_tell": 1}, "mean_difference": 7.35, "mean_absolute_difference_as_percent_of_the_mean_size": 9.1, "mean_absolute_difference_in_changes_between_members_as_percent_of_their_mean_size": 10.7}, "ωB97M(2) against ωB97M-V": {"on_each_member's_sign": {"agree": 8, "disagree": 0}, "on_each_pair's_order": {"agree": 27, "disagree": 0, "too_close_to_tell": 1}, "mean_difference": 5.19, "mean_absolute_difference_as_percent_of_the_mean_size": 5.1, "mean_absolute_difference_in_changes_between_members_as_percent_of_their_mean_size": 4.0}, "CCSD(T) against ωB97M-V": {"on_each_member's_sign": {"agree": 8, "disagree": 0}, "on_each_pair's_order": {"agree": 26, "disagree": 0, "too_close_to_tell": 2}, "mean_difference": -3.01, "mean_absolute_difference_as_percent_of_the_mean_size": 6.0, "mean_absolute_difference_in_changes_between_members_as_percent_of_their_mean_size": 7.0}}}, {"quantity": "the saddle point's enthalpy over the separate reactants at 298 K, in kJ/mol", "methods_and_checks": ["Single points, in Gaussian bases, on PBE0-D3(BJ) structures, with shared vibrational and spin–orbit terms. CCSD(T) is in a triple-zeta basis, with MP2's correction to quadruple zeta. A member may never have been made. The check that follows covers only the members that are marked as within it. A check on 9 measured activation energies (of β-hydride elimination from alkyls of B, Al and Ga, and of the decay of SiH4, Si2H6 and GeH4) missed its marks, as only 5 gave a saddle in PBE0. With ωB97M-V added for such saddles, 9 of the same cases give one, and ωB97M-V is off by a mean of 10 kJ/mol (6.3%), and most on Si2H6, whose saddle lies under its products. Its changes between like molecules are 83% off, and too few are clear for a verdict."], "members": [{"member": "BH2Ph", "note": "The DFT code warned of BH in r²SCAN-D4 (unstable start), so that method's value is less sure.", "ωB97M-V": 415.2, "PBE0-D3(BJ)": 407.3, "r²SCAN-D4": 393.5, "ωB97M(2)": 422.3, "CCSD(T)": 407.3}, {"member": "AlH2Ph", "ωB97M-V": 301.4, "PBE0-D3(BJ)": 279.2, "r²SCAN-D4": 270.6, "ωB97M(2)": 306.3, "CCSD(T)": 295.9}, {"member": "GaH2Ph", "ωB97M-V": 272.2, "PBE0-D3(BJ)": 254.6, "r²SCAN-D4": 243.5, "ωB97M(2)": 275.7, "CCSD(T)": 263.0}, {"member": "InH2Ph", "ωB97M-V": 241.7, "PBE0-D3(BJ)": 218.9, "r²SCAN-D4": 205.6, "ωB97M(2)": 238.3, "CCSD(T)": 224.3}, {"member": "PH2Ph", "note": "The saddle is a singlet, and leads to products of that spin or to their complex. Reaching the triplet product needs a change of spin, and a saddle in that spin may lie lower. In ωB97M-V, the saddle is a mixture of spins (⟨S²⟩ is 0.78, against 0.00 for a pure singlet), and its energy isn't corrected for that. CCSD(T) is unsure for the saddle, whose T1 diagnostic is 0.045. Its own record has more doubts.", "ωB97M-V": 254.8, "PBE0-D3(BJ)": 230.0, "r²SCAN-D4": 220.5, "ωB97M(2)": 260.5, "CCSD(T)": 245.2}, {"member": "AsH2Ph", "note": "The saddle is a singlet, and leads to products of that spin or to their complex. Reaching the triplet product needs a change of spin, and a saddle in that spin may lie lower. The DFT code warned of the saddle in ωB97M-V (changed spin), so that method's value is less sure. The DFT code warned of the saddle in ωB97M(2) (changed spin), so that method's value is less sure. The DFT code warned of the saddle in r²SCAN-D4 (changed spin), so that method's value is less sure.", "ωB97M-V": 184.9, "PBE0-D3(BJ)": 184.1, "r²SCAN-D4": 181.3, "ωB97M(2)": 190.0, "CCSD(T)": 189.4}, {"member": "SbH2Ph", "note": "The saddle is a singlet, and leads to products of that spin or to their complex. Reaching the triplet product needs a change of spin, and a saddle in that spin may lie lower.", "ωB97M-V": 153.1, "PBE0-D3(BJ)": 136.9, "r²SCAN-D4": 128.6, "ωB97M(2)": 151.0, "CCSD(T)": 146.0}, {"member": "BiH2Ph", "note": "The saddle is a singlet, and leads to products of that spin or to their complex. Reaching the triplet product needs a change of spin, and a saddle in that spin may lie lower. BiH has a degenerate ground state, whose spin–orbit lowering (about 30 kJ/mol to first order) is treated only roughly, and may be missed in part or wholly. Every method shares that error.", "ωB97M-V": 125.1, "PBE0-D3(BJ)": 110.9, "r²SCAN-D4": 105.2, "ωB97M(2)": 121.8, "CCSD(T)": 118.0}], "agreement": {"margin": 4.0, "all methods": {"on_each_member's_sign": {"agree": 8, "disagree": 0}, "on_each_pair's_order": {"agree": 28, "disagree": 0}}, "PBE0-D3(BJ) against ωB97M-V": {"on_each_member's_sign": {"agree": 8, "disagree": 0}, "on_each_pair's_order": {"agree": 28, "disagree": 0}, "mean_difference": -15.8, "mean_absolute_difference_as_percent_of_the_mean_size": 6.5, "mean_absolute_difference_in_changes_between_members_as_percent_of_their_mean_size": 8.8}, "r²SCAN-D4 against ωB97M-V": {"on_each_member's_sign": {"agree": 8, "disagree": 0}, "on_each_pair's_order": {"agree": 28, "disagree": 0}, "mean_difference": -24.9, "mean_absolute_difference_as_percent_of_the_mean_size": 10.2, "mean_absolute_difference_in_changes_between_members_as_percent_of_their_mean_size": 10.9}, "ωB97M(2) against ωB97M-V": {"on_each_member's_sign": {"agree": 8, "disagree": 0}, "on_each_pair's_order": {"agree": 28, "disagree": 0}, "mean_difference": 2.19, "mean_absolute_difference_as_percent_of_the_mean_size": 1.8, "mean_absolute_difference_in_changes_between_members_as_percent_of_their_mean_size": 4.6}, "CCSD(T) against ωB97M-V": {"on_each_member's_sign": {"agree": 8, "disagree": 0}, "on_each_pair's_order": {"agree": 28, "disagree": 0}, "mean_difference": -7.41, "mean_absolute_difference_as_percent_of_the_mean_size": 3.5, "mean_absolute_difference_in_changes_between_members_as_percent_of_their_mean_size": 5.9}}}]}